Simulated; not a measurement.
{"formula": "CaFe2(P2O7)2", "space_group": "P-1", "property": "magnetocrystalline anisotropy and orbital moments", "method": {"name": "r²SCAN with spin–orbit coupling, in the projected form, by second variation, without the spins' canting", "program": "dft", "known_error": "On insulators with first-row d³ or high-spin d⁵ ions in our tests, it missed the measured anisotropy by up to 0.35 meV per magnetic atom. On eight of those in the DFT code, second variation missed by up to 0.13 meV, which was half of that crystal's measured value, and gave the wrong sign for one with a tiny anisotropy. r²SCAN has no unique form for spins that can tilt. On 60 random magnets with small cells, in the DFT code but with older PAW data and coarser k-meshes, the spin–orbit part in its multicollinear form, which we trust less, differed from the projected form's by a median of 21%, and had the other sign for 6."}, "notes": ["The anisotropy is for 0 K, and includes the dipolar energy. We haven't tested the orbital moments against measurements.", "The remaining notes are on the crystal's structure and ground state.", "In our tests on oxides, the gap in r²SCAN with a U missed measured ones by 0.5 eV on average, and was about as often too wide as too narrow.", "r²SCAN+U can choose the wrong magnetic order, or give one to a crystal that really has none."], "caution": "Some of these results are doubtful; see the notes after them.", "values": {"anisotropy_constant_MJ_per_m3": 0.026, "anisotropy_energy_meV_per_magnetic_atom": 0.02, "easy_axis": "[1 −0.18 −0.07]", "hard_axis": "[0.04 1 0.80]", "direction_is_clear_of_the_known_error": false, "orbital_moments_μB": {"spins along [1 −0.18 −0.07]": {"Fe1": 0.013, "Fe2": 0.013}, "spins along [−0.19 1 −0.98]": {"Fe1": 0.013, "Fe2": 0.014}}}, "structure": {"cell": {"a": 4.794, "b": 7.06, "c": 7.817, "alpha": 89.41, "beta": 88.05, "gamma": 72.41}, "sites": [["Ca", "1a", 0, 0, 0], ["Fe", "1b", 0, 0, 0.5], ["Fe", "1e", 0.5, 0.5, 0], ["P", "2i", 0.0408, 0.3802, 0.2452], ["P", "2i", 0.3852, 0.2189, 0.7112], ["O", "2i", 0.0912, 0.2039, 0.3612], ["O", "2i", 0.1014, 0.6604, 0.9191], ["O", "2i", 0.1842, 0.0863, 0.7224], ["O", "2i", 0.1885, 0.438, 0.6615], ["O", "2i", 0.3188, 0.4331, 0.2076], ["O", "2i", 0.385, 0.8276, 0.4295], ["O", "2i", 0.5071, 0.2289, 0.8902]], "relaxed_in": "r²SCAN+U (U = 2.5 eV on Fe)", "starting_structure": "a guess, made by putting other elements into another crystal's structure, and relaxing or resizing it with learned potentials"}, "ground_state": {"method": "r²SCAN+U", "program": "dft", "energy_above_hull_meV_per_atom": 0, "magnetic_order": "ferrimagnetic"}, "notes_on_the_results": {"notes": ["In the calculated order, spins are parallel out to 4.79 Å, and opposed in all of the Fe1–Fe2 pairs at 5.29 Å and in all at 5.36 Å. An element's sites are numbered as they come in the structure. The real crystal's pattern can be another.", "Spin–orbit coupling is added to the collinear state by second variation. In r²SCAN the spin moments within atomic spheres are Fe1 3.96, Fe2 −3.94, O1 0.07, O2 −0.07, O3 0.06, O5 −0.09, O6 0.08, O7 −0.06 μB. This calculation leaves out the U, so its moments and gap differ from the ground state's. Without spin–orbit coupling, and on a rough k-mesh, the gap is about 1.8 eV.", "The easiest direction comes out as [1 −0.18 −0.07]. Spins along [−0.19 1 −0.98] cost 0.0204 meV per magnetic atom more, and along [0.04 1 0.80], the hardest, 0.0642. The barrier between the first two is K = 0.0260 MJ/m³, to within about 0.0001 from the k-points and their smearing. K is less than semilocal functionals usually miss by in an insulator, so which direction is easier isn't settled.", "In meV per magnetic atom, the energy along [−0.19 1 −0.98] less that along [1 −0.18 −0.07] is made of −0.0148 from spin–orbit coupling in second variation and +0.0352 from the dipolar fields between the atoms (without a sample's shape). Half the change in each element's spin–orbit energy is Ca +0.0006, Fe −0.0108, P −0.0009, O −0.0033. That splits what two elements cause together equally between them, and would add up to the first part if second order were exact.", "Orbital moments are means over a site's atoms, projected on orthogonalised (Löwdin) atomic orbitals, in second variation, and positive where parallel to the atom's spin.", "The dipolar part is summed over the spin density of the run without spin–orbit coupling. It leaves out each atom's field on itself, taking an atom to be all the points that lie nearest to it. With touching spheres as the atoms, it would be +0.0362 meV per magnetic atom, in place of +0.0352.", "In its projected form, r²SCAN sees the spin density only along the direction that is being tested, so a tilt of the spins away from that direction has no exchange field. Symmetry lets the spins cant when they lie along some of these directions. The projected form leaves out the energy of that canting, which can exceed the whole anisotropy, and reverse its sign. Second variation in the multicollinear form, which includes canting but can also give an ion a false anisotropy, above all one of spin ½, would make the whole energy along [−0.19 1 −0.98] less that along [1 −0.18 −0.07] +0.0230 meV per magnetic atom, in place of +0.0204, and [1 −0.04 −0.35] the easiest direction.", "The finest k-mesh has 480 points, with a smearing of 0.05 eV. The directions are compared by their free energies at that smearing. The PAW data and the cutoff, of 594 eV, are the defaults of the DFT code.", "The remaining notes are on the crystal's structure and ground state.", "Its opposed Fe moments are equal, as in an antiferromagnet, and it counts as ferrimagnetic only because no symmetry relates their sites."]}, "run_times": {"this_property": ["r²SCAN single point (21 atoms, 60 k-points, spin-polarised): 42 s on 4 vCPUs (Intel Xeon).", "NumPy and SciPy, dipolar sum over the spin density: 19 s on 4 vCPUs (Intel Xeon).", "r²SCAN single point with force-theorem magnetic anisotropy, continued from the converged state, 2 runs (21 atoms, 60 k-points, 480-point k-mesh for the non-self-consistent bands, spin-polarised): 6.1 to 7.8 min each on 4 vCPUs (Intel Xeon).", "Together these used 59 vCPU-minutes."]}}